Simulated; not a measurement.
{"formula": "Rb2Sc2As2O", "space_group": "I4/mmm", "property": "Bader charges", "method": {"name": "r²SCAN+rVV10, with Bader's analysis of the density", "program": "our DFT code", "known_error": "In our tests on over 100 crystals, our DFT code's and VASP's mean charges of an element differed by 0.01 e in the median, and by about 0.3 e at most, in perchlorates, where our DFT code's match a calculation with all the electrons."}, "notes": ["A Bader charge is not an oxidation state: in a salt it's usually smaller, and in an alloy it also counts how the atoms share the space.", "Our own script averages the atoms' charges, and gives any maximum of the density on a bond between two like atoms of a non-metal or metalloid to those atoms."], "caution": "The crystal's structure or ground state is in some doubt; see the notes after the results.", "values": {"mean_charges_e": {"Rb": 0.72, "Sc": 1.76, "As": -1.76, "O": -1.45}, "mean_basin_volumes_Å3": {"Rb": 28.4, "Sc": 10.6, "As": 37.9, "O": 14.6}}, "structure": {"cell": {"a": 4.37, "c": 17.619}, "sites": [["Rb", "4e", 0, 0, 0.1818], ["Sc", "4c", 0, 0.5, 0], ["As", "4e", 0, 0, 0.3984], ["O", "2a", 0, 0, 0]], "relaxed_in": "r²SCAN+rVV10", "starting_structure": "a calculated one from the Alexandria database"}, "ground_state": {"method": "r²SCAN+rVV10", "program": "our DFT code", "energy_above_hull_meV_per_atom": 8, "magnetic_order": "none"}, "notes_on_the_results": {"notes": ["The remaining notes are on the crystal's structure and ground state.", "The crystal's strongest bonds, judged by their lengths, formed layers before its relaxation, and now form a three-dimensional network.", "In r²SCAN+rVV10, a gap as narrow as this crystal's is often half the real one, or less."]}, "run_times": {"this_property": ["Our DFT code, r²SCAN+rVV10 single point with Bader charges (7 atoms, 243 k-points): 23 s on 4 vCPUs (Intel Xeon)."]}}